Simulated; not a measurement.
{"formula": "V2WRh5", "space_group": "Pbam", "property": "plasma frequency and Fermi velocity", "method": {"name": "r²SCAN", "program": "The DFT code and BoltzTraP2 26.3.1", "known_error": "In our tests on 28 metals, its plasma frequencies missed the measured ones by 13% in the median and were mostly too high, most of all in the magnets Fe and FeSn, at 1.7 and 2.6 times the measured."}, "notes": ["BoltzTraP2 interpolated the bands from 1105 irreducible k-points. The sums over the Fermi surface are at 300 K, without spin–orbit coupling. The plasma frequency is Drude's, unscreened. All electrons are taken to have one mean free path λ, which isn't calculated. Correlations that make electrons heavier are left out."], "values": {"plasma_frequency_eV": 4.44, "rms_fermi_velocity_1e5_m_per_s": 4.07, "resistivity_times_mean_free_path_1e-16_ohm_m2": 11.0, "lowest_plasma_frequency_eV": 3.8, "highest_plasma_frequency_eV": 4.88, "resistivity_times_mean_free_path_along_best_axis_1e-16_ohm_m2": 9.17, "resistivity_times_mean_free_path_along_worst_axis_1e-16_ohm_m2": 15.7}, "structure": {"cell": {"a": 5.393, "b": 10.794, "c": 3.786}, "sites": [["V", "4g", 0.2346, 0.3704, 0], ["W", "2b", 0, 0, 0.5], ["Rh", "2d", 0, 0.5, 0.5], ["Rh", "4g", 0.2434, 0.1227, 0], ["Rh", "4h", 0.0122, 0.752, 0.5]], "relaxed_in": "r²SCAN", "starting_structure": "a calculated one from the Alexandria database"}, "ground_state": {"method": "r²SCAN", "program": "dft", "energy_above_hull_meV_per_atom": 52, "magnetic_order": "none"}, "notes_on_the_results": {"notes": ["The plasma frequency is 4.88 eV along c, 4.55 along a and 3.80 along b, with a root mean square of 4.44. On their own k-mesh, these sums have 0.63 states per eV and atom at the Fermi level.", "The resistivity times λ is 9.17 × 10⁻¹⁶ Ω m² along c, 10.1 along a and 15.7 along b, with a harmonic mean of 11.0."]}, "run_times": {"this_property": ["r²SCAN single point with band energies, 8 runs (16 atoms, 216 k-points): from 17 s (bands at 70 k-points) to 55 s (bands at 320 k-points) on 16 vCPUs (Intel Xeon), summing to 5.4 min.", "BoltzTraP2, band interpolation and Boltzmann transport, 4 runs (16 atoms): from 4 s (13 bands, 70 irreducible k-points) to 12 s (14 bands, 1,105 irreducible k-points) on 4 vCPUs (AMD EPYC), summing to 26 s.", "Together these used 88 vCPU-minutes."]}}